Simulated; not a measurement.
{"formula": "ErCo12B6", "space_group": "R-3m", "property": "electric field gradients and quadrupole couplings", "method": {"name": "r²SCAN", "program": "our DFT code", "known_error": "In our tests on 74 crystals, none a known magnet or with a U, 83 quadrupole couplings lay typically 10% from the measured ones, but small ones can be far off, and in four salts with nearly degenerate d orbitals Fe's Mössbauer splittings were mostly 1.6 to 3 times too large."}, "notes": ["The gradients are for atoms at rest. Vzz is the tensor's principal value of largest size. A coupling is the size of eQVzz/h, for the isotope's tabulated quadrupole moment Q (Stone, IAEA, INDC(NDS)-0833, 2021). A site's number counts its element's sites in the structure's order.", "The gradients are those of the magnetic state, whose order, uneven filling of the orbitals or slight distortion can give a site a gradient or an asymmetry that the structure's symmetry forbids. Where it makes a site's atoms differ, the largest is given. An NQR line leaves out the hyperfine field of that order, which would split it.", "In our tests on five metals of lanthanides with 4f in the core, each relaxed in both codes, our DFT code's and VASP's gradients at atoms other than the lanthanide and Pt differed by up to a quarter, and small ones and their asymmetries by more.", "Any hyperfine field from the 4f moments of Er is left out.", "The remaining notes are on the crystal's structure and ground state.", "Er is calculated as trivalent, with its 4f electrons held in the core, so their moment and levels are left out. Its PAW file is pslibrary's, regenerated with an added f projector that was set by agreement with VASP.", "r²SCAN puts the magnetic metals Cr, Fe and Co too low in energy beside many of their compounds, so one that has been made can seem unstable, most of all where that element is among its competing phases.", "r²SCAN can give a metal moments that are too large, or that the real one lacks, and can choose the wrong order."], "caution": "Some of these results are doubtful; see the notes after them.", "values": {"sites": {"Er": {"Vzz_1e21_V_per_m2": null}, "Co1": {"Vzz_1e21_V_per_m2": 2.56, "asymmetry": 0.77, "isotope": "59Co", "quadrupole_coupling_size_MHz": 26.0, "highest_NQR_line_MHz": 5.23}, "Co2": {"Vzz_1e21_V_per_m2": -3.19, "asymmetry": 0.23, "isotope": "59Co", "quadrupole_coupling_size_MHz": 32.4, "highest_NQR_line_MHz": 6.91}, "B": {"Vzz_1e21_V_per_m2": 0.74, "asymmetry": 0.67, "Vzz_axis": "at 69° to its shortest bond (to Co)", "isotope": "11B", "quadrupole_coupling_size_MHz": 0.727, "highest_NQR_line_MHz": 0.39}}}, "structure": {"cell": {"a": 9.327, "c": 7.341}, "sites": [["Er", "3a", 0, 0, 0], ["Co", "18g", 0.3677, 0, 0.5], ["Co", "18h", 0.0904, 0.9096, 0.3661], ["B", "18h", 0.1497, 0.8503, 0.6189]], "relaxed_in": "r²SCAN", "starting_structure": "a calculated one from the Materials Project"}, "ground_state": {"method": "r²SCAN", "program": "our DFT code", "energy_above_hull_meV_per_atom": 29, "magnetic_order_without_4f_moments": "ferromagnetic"}, "notes_on_the_results": {"notes": ["In 10²¹ V/m², Vzz comes out as −5.63 (asymmetry 0.00) at Er. That isn't given as a value, since the 4f electrons are frozen as a round shell, which leaves out their own gradient.", "By Löwdin's projections, B's p orbital along the axis of Vzz holds 0.91 electrons, and the two across it 0.96 each on average. These counts move charge from anions to cations, so they compare only between sites with like neighbours, and to about 0.03 electron. In our tests an imbalance of under 0.2 electron followed the gradient poorly.", "At Co1 and Co2, a coarser mesh of k-points may change the gradient by up to a quarter, or by 0.04 × 10²¹ V/m² where it is small."]}, "run_times": {"this_property": ["Our DFT code, r²SCAN single point with electric field gradients, 2 runs (19 atoms, spin-polarised): 86 s (540 k-points) and 94 s (11×11×11 k-mesh) on 16 vCPUs (AMD EPYC).", "Our DFT code, r²SCAN single point (19 atoms, 1,024 k-points, spin-polarised): 1.7 min on 16 vCPUs (AMD EPYC).", "Together these used 75 vCPU-minutes."]}}